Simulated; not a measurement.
{"formula": "Sc4RuAg", "space_group": "P4/mmm", "property": "plasma frequency and Fermi velocity", "method": {"name": "r²SCAN", "program": "The DFT code and BoltzTraP2 26.3.1", "known_error": "In our tests on 28 metals, its plasma frequencies missed the measured ones by 13% in the median and were mostly too high, most of all in the magnets Fe and FeSn, at 1.7 and 2.6 times the measured."}, "notes": ["BoltzTraP2 interpolated the bands from 424 irreducible k-points. The sums over the Fermi surface are at 300 K, without spin–orbit coupling. The plasma frequency is Drude's, unscreened. All electrons are taken to have one mean free path λ, which isn't calculated. Correlations that make electrons heavier are left out.", "These are the figures of the magnetic order that is given, and can change much with that order.", "The remaining notes are on the crystal's structure and ground state.", "r²SCAN can give a metal moments that are too large, or that the real one lacks, and can choose the wrong order."], "values": {"plasma_frequency_eV": 2.92, "rms_fermi_velocity_1e5_m_per_s": 3.13, "resistivity_times_mean_free_path_1e-16_ohm_m2": 19.9, "lowest_plasma_frequency_eV": 2.27, "highest_plasma_frequency_eV": 3.2, "resistivity_times_mean_free_path_along_best_axis_1e-16_ohm_m2": 17.1, "resistivity_times_mean_free_path_along_worst_axis_1e-16_ohm_m2": 29.2, "spin_polarisation_of_current_percent": 7}, "structure": {"cell": {"a": 3.303, "c": 11.199}, "sites": [["Sc", "2g", 0, 0, 0.3389], ["Sc", "2h", 0.5, 0.5, 0.1338], ["Ru", "1a", 0, 0, 0], ["Ag", "1d", 0.5, 0.5, 0.5]], "relaxed_in": "r²SCAN", "starting_structure": "a calculated one from the Alexandria database"}, "ground_state": {"method": "r²SCAN", "program": "dft", "energy_above_hull_meV_per_atom": 73, "magnetic_order": "ferromagnetic", "kind_of_order_is_decided_in_this_method": null}, "notes_on_the_results": {"notes": ["The plasma frequency is 3.20 eV in the ab plane and 2.27 along c, with a root mean square of 2.92.", "The resistivity times λ is 17.1 × 10⁻¹⁶ Ω m² in the ab plane and 29.2 along c, with a harmonic mean of 19.9.", "The mean plasma frequency is 2.14 eV for the majority spin and 1.99 eV for the minority spin, which add in squares. In these sums the two spins have 0.46 and 0.22 states per eV and atom, with root-mean-square velocities of 2.79 and 3.76 × 10⁵ m/s. With one relaxation time, the current's spin polarisation is 7%, in favour of the majority spin.", "The remaining notes are on the crystal's structure and ground state.", "An antiferromagnet with a longer period may be lower."]}, "run_times": {"this_property": ["r²SCAN single point with band energies, 5 runs (6 atoms, 726 k-points, spin-polarised): from 40 s (bands at 320 k-points) to 78 s (bands at 164 k-points) on 4 vCPUs (Intel Xeon), summing to 5.1 min.", "BoltzTraP2, band interpolation and Boltzmann transport, 3 runs (6 atoms, 11 bands): from 7 s (72 irreducible k-points) to 9 s (164 irreducible k-points) on 4 vCPUs (AMD EPYC), summing to 24 s.", "Together these used 22 vCPU-minutes."]}}